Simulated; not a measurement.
{"formula": "La6FeSn2S14", "space_group": "P3", "property": "electric field gradients and quadrupole couplings", "method": {"name": "r²SCAN", "program": "dft", "known_error": "In our tests on 74 crystals, none a known magnet or with a U, 83 quadrupole couplings lay typically 10% from the measured ones, but small ones can be far off, and in four salts with nearly degenerate d orbitals Fe's Mössbauer splittings were mostly 1.6 to 3 times too large."}, "notes": ["The gradients are for atoms at rest. Vzz is the tensor's principal value of largest size. A coupling is the size of eQVzz/h, for the isotope's tabulated quadrupole moment Q (Stone, IAEA, INDC(NDS)-0833, 2021). A site's number counts its element's sites in the structure's order.", "Spin–orbit coupling is left out, which can move the gradients at and beside Sn. In our tests it moved some heavy elements' by next to nothing, and Bi's in Bi₂Se₃ by over half.", "The remaining notes are on the crystal's structure and ground state.", "r²SCAN can choose the wrong magnetic order, or give one to a crystal that really has none."], "caution": "Some of these results are doubtful; see the notes after them.", "structure": {"cell": {"a": 10.328, "c": 6.065}, "sites": [["La", "3d", 0.1347, 0.3548, 0], ["La", "3d", 0.3567, 0.2232, 0.5001], ["Fe", "1a", 0, 0, 0.2815], ["Sn", "1b", "1/3", "2/3", 0.4216], ["Sn", "1c", "2/3", "1/3", 0.927], ["S", "1b", "1/3", "2/3", 0.8097], ["S", "1c", "2/3", "1/3", 0.3145], ["S", "3d", 0.0914, 0.2419, 0.5124], ["S", "3d", 0.0912, 0.5741, 0.2573], ["S", "3d", 0.2408, 0.1472, 0.0477], ["S", "3d", 0.5145, 0.0913, 0.7628]], "relaxed_in": "r²SCAN", "starting_structure": "a guess, made by putting other elements into a known structure and scaling its cell"}, "values": {"sites": {"La1": {"Vzz_1e21_V_per_m2": 9.6, "asymmetry": 0.76, "isotope": "139La", "quadrupole_coupling_size_MHz": 47.8, "highest_NQR_line_MHz": 9.61}, "La2": {"Vzz_1e21_V_per_m2": 10.6, "asymmetry": 0.92, "isotope": "139La", "quadrupole_coupling_size_MHz": 52.9, "highest_NQR_line_MHz": 10.3}, "Fe": {"Vzz_1e21_V_per_m2": 15.2, "asymmetry": 0.18}, "Sn1": {"Vzz_1e21_V_per_m2": -3.44, "asymmetry": 0.07}, "Sn2": {"Vzz_1e21_V_per_m2": -3.84, "asymmetry": 0.11}, "S1": {"Vzz_1e21_V_per_m2": 12.9, "asymmetry": 0.01, "isotope": "33S", "quadrupole_coupling_size_MHz": 21.6, "highest_NQR_line_MHz": 10.8}, "S2": {"Vzz_1e21_V_per_m2": 13.1, "asymmetry": 0.0, "isotope": "33S", "quadrupole_coupling_size_MHz": 21.9, "highest_NQR_line_MHz": 11.0}, "S3": {"Vzz_1e21_V_per_m2": 4.27, "asymmetry": 0.24, "isotope": "33S", "quadrupole_coupling_size_MHz": 7.16, "highest_NQR_line_MHz": 3.61}, "S4": {"Vzz_1e21_V_per_m2": 12.8, "asymmetry": 0.1, "isotope": "33S", "quadrupole_coupling_size_MHz": 21.5, "highest_NQR_line_MHz": 10.8}, "S5": {"Vzz_1e21_V_per_m2": 3.7, "asymmetry": 0.53, "isotope": "33S", "quadrupole_coupling_size_MHz": 6.21, "highest_NQR_line_MHz": 3.25}, "S6": {"Vzz_1e21_V_per_m2": 12.8, "asymmetry": 0.13, "isotope": "33S", "quadrupole_coupling_size_MHz": 21.5, "highest_NQR_line_MHz": 10.8}}}, "ground_state": {"method": "r²SCAN", "program": "dft", "energy_above_hull_meV_per_atom": 1, "magnetic_order": "ferromagnetic", "kind_of_order_is_decided_in_this_method": false}, "notes_on_the_results": {"notes": ["The gradients are those of the magnetic state, whose order, uneven filling of the orbitals or slight distortion can give a site a gradient or an asymmetry that the structure's symmetry forbids. Where it makes a site's atoms differ, the largest is given. Vzz runs from ±10.1 to 10.6 at La2. An NQR line leaves out the hyperfine field of that order, which would split it.", "Where the asymmetry is near 1, Vzz's sign and axis say little.", "The remaining notes are on the crystal's structure and ground state.", "The magnetic order is undecided, since the lowest states are too close to rank with confidence.", "A distortion to a lower symmetry strains the crystal by up to 0.5% and shifts atoms by up to 0.05 Å, which is averaged out in the structure that is given.", "Without a U, the gap in r²SCAN of a compound with moments on an open d shell can be several times too narrow."]}, "run_times": {"this_property": ["r²SCAN single point with electric field gradients (23 atoms, 72 k-points, spin-polarised): 1.9 min on 16 vCPUs (AMD EPYC)."]}}